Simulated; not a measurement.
{"formula": "Hf5Zr5Ga6", "space_group": "Amm2", "property": "plasma frequency and Fermi velocity", "method": {"name": "r²SCAN", "program": "The DFT code and BoltzTraP2 26.3.1", "known_error": "In our tests on 28 metals, its plasma frequencies missed the measured ones by 13% in the median and were mostly too high, most of all in the magnets Fe and FeSn, at 1.7 and 2.6 times the measured."}, "notes": ["BoltzTraP2 interpolated the bands from 777 irreducible k-points. The sums over the Fermi surface are at 300 K, without spin–orbit coupling. The plasma frequency is Drude's, unscreened. All electrons are taken to have one mean free path λ, which isn't calculated. Correlations that make electrons heavier are left out.", "These are the figures of the magnetic order that is given, and can change much with that order."], "caution": "The crystal's structure or ground state is in some doubt; see the notes after the results.", "structure": {"cell": {"a": 5.729, "b": 13.869, "c": 8.043}, "sites": [["Hf", "2a", 0, 0, 0], ["Hf", "8f", 0.2499, 0.167, 0.2535], ["Zr", "2b", 0.5, 0, 0.5075], ["Zr", "4d", 0, 0.1213, 0.6322], ["Zr", "4e", 0.5, 0.1212, 0.8751], ["Ga", "2a", 0, 0, 0.3596], ["Ga", "2b", 0.5, 0, 0.1468], ["Ga", "4d", 0, 0.196, 0.9506], ["Ga", "4e", 0.5, 0.1967, 0.5566]], "relaxed_in": "r²SCAN", "starting_structure": "a calculated one from the Materials Project"}, "values": {"plasma_frequency_eV": 2.34, "rms_fermi_velocity_1e5_m_per_s": 2.43, "resistivity_times_mean_free_path_1e-16_ohm_m2": 23.2, "lowest_plasma_frequency_eV": 1.93, "highest_plasma_frequency_eV": 2.87, "resistivity_times_mean_free_path_along_best_axis_1e-16_ohm_m2": 16.0, "resistivity_times_mean_free_path_along_worst_axis_1e-16_ohm_m2": 33.4, "spin_polarisation_of_current_percent": -2}, "ground_state": {"method": "r²SCAN", "program": "dft", "energy_above_hull_meV_per_atom": 0, "magnetic_order": "ferromagnetic", "kind_of_order_is_decided_in_this_method": false}, "notes_on_the_results": {"notes": ["The plasma frequency is 2.87 eV along a, 2.12 along c and 1.93 along b, with a root mean square of 2.34.", "The resistivity times λ is 16.0 × 10⁻¹⁶ Ω m² along a, 27.2 along c and 33.4 along b, with a harmonic mean of 23.2.", "The mean plasma frequency is 1.64 eV for the majority spin and 1.67 eV for the minority spin, which add in squares. In these sums the two spins have 0.37 and 0.34 states per eV and atom, with root-mean-square velocities of 2.37 and 2.49 × 10⁵ m/s. With one relaxation time, the current's spin polarisation is 2%, in favour of the minority spin.", "The remaining notes are on the crystal's structure and ground state.", "The magnetic order is undecided, since a rougher run with opposed spins, which are slight within the atomic spheres, ended near or below parallel spins and wasn't followed up. DFT often gives a metal weak moments that the real one lacks, so this one's may not be real."]}, "run_times": {"this_property": ["r²SCAN single point with band energies, 8 runs (16 atoms, 288 k-points, spin-polarised): from 77 s (bands at 52 k-points) to 8.3 min (bands at 388 k-points) on 16 vCPUs, summing to 26 min.", "BoltzTraP2, band interpolation and Boltzmann transport, 4 runs (16 atoms, 17 bands): from 3 s (52 irreducible k-points) to 8 s (777 irreducible k-points) on 4 vCPUs (Intel Xeon), summing to 19 s.", "Together these used 7.0 vCPU-hours."]}}